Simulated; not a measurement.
{"formula": "BaFe4As12", "space_group": "Im-3", "property": "relaxed structure and formation energy", "method": {"name": "r²SCAN", "program": "dft", "known_error": "On magnetic metals in our tests, it missed measured formation enthalpies by 0.08 eV per atom and volumes by 2% on average. Its competing phases and elements may have used any of our builds. Put on one zero, their energies agreed within 0.13 meV per atom in nine of ten, but about one magnetic run in fifty ended in another state."}, "notes": ["A learned potential took the relaxation's first steps, and DFT finished it. No distortion of lower symmetry was looked for, except any that an order of spins or orbitals brings, so the crystal may be unstable against one.", "The hull is built from a list of measured and predicted phases of these elements, in the same method. Most of those were relaxed by a learned potential and then loosely by DFT, which in a few left the potential's cell as it was.", "In our tests the cohesive energies of 22 transition metals missed by 0.4 eV per atom on average, and a compound carries its elements' errors in proportion.", "The formation energy is relative to bcc Ba, ferromagnetic bcc Fe and black As (not its usual form).", "Our list of phases has no other structure of this formula, so none was compared.", "r²SCAN puts the magnetic metals Cr, Fe and Co too low in energy beside many of their compounds, so one that has been made can seem unstable, most of all where that element is among its competing phases. In our tests, the formation energies of CoSb, Co₂P, Zr₂Co, HfCo₂, FeGe, FeSi and Cr₃Si lay about 0.1 to 0.2 eV per atom above measured ones, but those of Pt's alloys with Cr or Fe (CrPt₃, FePt, FePt₃ and Fe₃Pt) lay about as far below.", "r²SCAN can give a metal moments that are too large, or that the real one lacks, and can choose the wrong order."], "caution": "Some of these results are doubtful; see the notes after them.", "values": {"formation_energy_eV_per_atom": -0.256, "energy_above_hull_meV_per_atom": 27, "cohesive_energy_eV_per_atom": 3.5, "band_gap_eV": 0.0, "states_at_fermi_level_per_eV_per_atom": 0.04, "unenhanced_sommerfeld_coefficient_mJ_per_K2_per_mol_of_atoms": 0.1, "density_g_per_cm3": 7.07, "volume_Å3_per_atom": 17.41, "magnetic_order": "antiferromagnetic", "kind_of_order_is_decided_in_this_method": false, "net_moment_μB_per_formula_unit": 0.0, "dimensions_of_bonding": 3, "is_polar": false, "nearest_neighbours_Å": {"Fe–As": 2.4, "Ba–As": 3.2}, "neighbours": {"Ba": "12 As at 3.20 Å [distorted BaAs₁₂ icosahedron]", "Fe": "6 As at 2.40 Å [FeAs₆ octahedron, angles 83 to 97°]", "As": "2 Fe at 2.40 Å, 2 As at 2.55 and 2.58 Å and 1 Ba at 3.20 Å"}, "shortest_distances_of_other_pairs_Å": {"Ba–Fe": 3.64}, "lowest_mixture_of_other_formulas": [{"formula": "FeAs2", "space_group": "Pnnm", "share_of_atoms": 0.706, "formation_energy_eV_per_atom": -0.134, "structure_is_from": "the Materials Project"}, {"formula": "Ba3As14", "space_group": "P2_1/c", "share_of_atoms": 0.2, "formation_energy_eV_per_atom": -0.571, "structure_is_from": "the Materials Project"}, {"formula": "BaAs3", "space_group": "C2/m", "share_of_atoms": 0.094, "formation_energy_eV_per_atom": -0.78, "structure_is_from": "the Materials Project"}], "energy_above_that_mixture_meV_per_atom": 27}, "measured": ["Measured: Sommerfeld coefficient 3.65 mJ/(K²·mol of atoms) (filled skutterudite).", "Measured: band gap 0 eV (filled skutterudite, a metal, no gap)."], "structure": {"cell": {"a": 8.396}, "sites": [["Ba", "2a", 0, 0, 0], ["Fe", "8c", 0.25, 0.25, 0.25], ["As", "24g", 0, 0.1536, 0.3482]], "relaxed_in": "r²SCAN", "before_relaxation": {"source": "a calculated one from the Alexandria database", "space_group": "Im-3", "cell": {"a": 8.428}, "sites": [["Ba", "2a", 0, 0, 0], ["Fe", "8c", 0.25, 0.25, 0.25], ["As", "24g", 0, 0.1576, 0.3473]]}}, "notes_on_the_results": {"notes": ["The states at the Fermi level are averaged over about 0.1 eV. Its bands overlap so little that this average may be what gives it most of them, so they and the Sommerfeld coefficient are only rough.", "Through its 12 As, Ba shares faces with 8 Fe. Through its 6 As, Fe shares faces with 2 Ba, and corners with 6 Fe (Fe–As–Fe 122°).", "The relaxed crystal is itself among the listed phases, one built by analogy with a form of BaFe₄Sb₁₂.", "The magnetic order is undecided, since a last start reached a state below the one that is given, and no other orders were tried there.", "Relaxed from the opposed order's symmetrised structure and larger moments, the crystal reaches a state with parallel spins that lies 7.2 meV per magnetic atom below the state that is given. So it would distort, and the values are the undistorted crystal's.", "In its magnetic order, a distortion strains the crystal by up to 0.6% and shifts atoms by up to 0.05 Å, which is averaged out in the structure that is given.", "Any gap is under 0.05 eV, as the valence and conduction bands touch or nearly do. They are at most 0.01 eV apart.", "Its bands, in r²SCAN, touch or overlap only slightly, and that functional can close a real gap."]}, "run_times": {"relaxation_and_ground_state": ["The learned potential PET-OMat, first guess at the structure, which DFT may not use (17 atoms): 12 s on 4 vCPUs (AMD EPYC).", "r²SCAN single point, 7 runs (17 atoms): from 8 s (5×5×5 k-mesh, light settings) to 39 s (108 k-points, spin-polarised, light settings) on 4 vCPUs (AMD EPYC), summing to 2.5 min.", "r²SCAN single point, 14 runs (spin-polarised): from 9 s (17 atoms, 6×6×6 k-mesh, light settings) to 2.1 min (34 atoms, 108 k-points, light settings) on 16 vCPUs, summing to 8.4 min.", "r²SCAN relaxation, 5 runs (spin-polarised): from 11 s (17 atoms, 5×5×5 k-mesh, 3 steps) to 2.3 min (34 atoms, 75 k-points, 6 steps) on 16 vCPUs, summing to 5.3 min.", "r²SCAN single point (34 atoms, 54 k-points, spin-polarised, light settings): 1.7 min on 16 vCPUs (AMD EPYC).", "r²SCAN single point with band energies, 3 runs (34 atoms, 144 k-points, spin-polarised): from 99 s (bands at 15 k-points) to 4.3 min (bands at 126 k-points) on 16 vCPUs, summing to 8.0 min.", "Together these used 6.4 vCPU-hours."]}}